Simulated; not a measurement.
{"formula": "Ce4AmO9", "space_group": "Imm2", "property": "electric field gradients and quadrupole couplings", "method": {"name": "r²SCAN+U (U = 1 eV on Ce)", "program": "dft", "known_error": "In our tests on 74 crystals, none a known magnet or with a U, 83 quadrupole couplings lay typically 10% from the measured ones, but small ones can be far off, and in four salts with nearly degenerate d orbitals Fe's Mössbauer splittings were mostly 1.6 to 3 times too large."}, "notes": ["The gradients are for atoms at rest. Vzz is the tensor's principal value of largest size. A coupling is the size of eQVzz/h, for the isotope's tabulated quadrupole moment Q (Stone, IAEA, INDC(NDS)-0833, 2021). A site's number counts its element's sites in the structure's order.", "Spin–orbit coupling is left out, which can move the gradients at and beside Ce and Am. In our tests it moved some heavy elements' by next to nothing, and Bi's in Bi₂Se₃ by over half.", "The remaining notes are on the crystal's structure and ground state.", "One compound that might be among its lowest competing phases, Ce₅Am₁₁O₂₄ (structure by analogy, space group P1, with 40 atoms in its primitive cell), went uncalculated, so the energy above the hull may be too low.", "Nearly all the compounds of Am from which the hull is built are copies of like elements' compounds, so a missing competing phase is likelier than usual.", "A partly filled 5f shell has several states in r²SCAN, and a calculation can end in one that is up to 0.1 eV per atom above the lowest, with another gap and another ranking of the magnetic orders. In our tests against measurement, r²SCAN bound trivalent americium too weakly, by about 0.8 eV for each Am atom, and tetravalent by 0.4. So it can make americium divalent where it really isn't.", "The ground state's moments on americium are the spins alone, without the orbital moments that spin–orbit coupling brings. In trivalent americium, the usual kind, the orbital moment cancels the spin, so americium may really have no moment.", "r²SCAN+U can choose the wrong magnetic order, or give one to a crystal that really has none."], "caution": "Some of these results are doubtful; see the notes after them.", "values": {"sites": {"Ce1": {"Vzz_1e21_V_per_m2": null}, "Ce2": {"Vzz_1e21_V_per_m2": null}, "Am": {"Vzz_1e21_V_per_m2": null}, "O1": {"Vzz_1e21_V_per_m2": 1.77, "asymmetry": 0.01, "Vzz_axis": "along c", "isotope": "17O", "quadrupole_coupling_size_MHz": 1.1, "highest_NQR_line_MHz": 0.329}, "O2": {"Vzz_1e21_V_per_m2": 0.84, "asymmetry": 0.92, "isotope": "17O", "quadrupole_coupling_size_MHz": 0.521, "highest_NQR_line_MHz": 0.14}, "O3": {"Vzz_1e21_V_per_m2": -1.01, "asymmetry": 0.42, "isotope": "17O", "quadrupole_coupling_size_MHz": 0.626, "highest_NQR_line_MHz": 0.182}, "O4": {"Vzz_1e21_V_per_m2": -0.52, "asymmetry": 0.49, "isotope": "17O", "quadrupole_coupling_size_MHz": 0.321, "highest_NQR_line_MHz": 0.092}, "O5": {"Vzz_1e21_V_per_m2": -0.67, "asymmetry": 0.04, "isotope": "17O", "quadrupole_coupling_size_MHz": 0.418, "highest_NQR_line_MHz": 0.125}}}, "structure": {"cell": {"a": 3.814, "b": 19.574, "c": 5.524}, "sites": [["Ce", "4d", 0, 0.199, 0], ["Ce", "4d", 0, 0.3931, 0.0066], ["Am", "2a", 0, 0, 0.9528], ["O", "2b", 0, 0.5, 0.2135], ["O", "4d", 0, 0.0861, 0.2453], ["O", "4d", 0, 0.104, 0.7436], ["O", "4d", 0, 0.2984, 0.2498], ["O", "4d", 0, 0.3025, 0.7532]], "relaxed_in": "r²SCAN+U (U = 1 eV on Ce)", "starting_structure": "a guess, made by putting other elements into another crystal's structure, with its cell estimated from like compounds, by learned potentials and a fit to DFT's volumes"}, "ground_state": {"method": "r²SCAN+U", "program": "dft", "energy_above_hull_meV_per_atom": 25, "magnetic_order": "ferromagnetic"}, "notes_on_the_results": {"notes": ["In 10²¹ V/m², Vzz comes out as +10.9 (asymmetry 0.16) at Ce1, +15.1 (asymmetry 0.22) at Ce2 and +40.3 (asymmetry 0.83) at Am. That isn't given as a value, since the f shell may be partly filled, and this calculation can't be relied on for which of its orbitals are filled.", "By Löwdin's projections, O1's p orbital along the axis of Vzz holds 1.61 electrons, and the two across it 1.62 each on average; O2's p orbital along the axis of Vzz holds 1.62 electrons, and the two across it 1.63 each on average; O3's p orbital along the axis of Vzz holds 1.62 electrons, and the two across it 1.60 each on average. These counts move charge from anions to cations, so they compare only between sites with like neighbours, and to about 0.03 electron. In our tests an imbalance of under 0.2 electron followed the gradient poorly.", "The gradients are those of the magnetic state, whose order, uneven filling of the orbitals or slight distortion can give a site a gradient or an asymmetry that the structure's symmetry forbids. Where it makes a site's atoms differ, the largest is given. Vzz runs from −0.78 to +0.84 at O2, from −1.01 to +0.81 at O3, from −0.52 to +0.26 at O4, from −0.67 to +0.25 at O5, from +9.9 to +10.9 at Ce1 and from +12.5 to +15.1 at Ce2. An NQR line leaves out the hyperfine field of that order, which would split it.", "Where the asymmetry is near 1, Vzz's sign and axis say little.", "The remaining notes are on the crystal's structure and ground state.", "Another structure of this formula, one built by analogy in space group I-4, lies 12 meV per atom below the crystal.", "In its magnetic order, a distortion strains the crystal by up to 0.2% and shifts atoms by up to 0.02 Å, which is averaged out in the structure that is given.", "The electrons with a U may settle in several states, and this is the lowest that a search found in this cell.", "r²SCAN puts the filled 5f levels of americium too high and the empty ones too low, which can close a gap, and then makes its magnetic order unreliable. Such salts are usually insulators, so the real crystal may well have a gap."]}, "run_times": {"this_property": ["r²SCAN+U single point with electric field gradients, 2 runs (14 atoms, spin-polarised): 10 min (480 k-points) and 25 min (960 k-points) on 16 vCPUs (Intel Xeon).", "r²SCAN+U single point (14 atoms, 640 k-points, spin-polarised): 13 min on 16 vCPUs (Intel Xeon).", "Together these used 13 vCPU-hours."]}}